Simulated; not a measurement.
{"formula": "Sn2H3CPO3Cl2", "space_group": "P-1", "property": "lattice thermal conductivity", "of": {"temperature_K": 300}, "method": {"name": "the phonons' Boltzmann equation with three-phonon, four-phonon and isotope scattering, and wave-like tunnelling between branches, on forces from r²SCAN+rVV10", "program": "The DFT code, phono3py 4.13 and FourPhonon 1.3, with our own scripts for the force constants", "known_error": "In our tests near 300 K, some in PBEsol, crystals that were too anharmonic for this method or had imaginary modes came out at 0.3 to 4 times the measured value."}, "notes": ["An element's sites are numbered in the order in which the structure lists them.", "Wavevectors q are in the reciprocal axes of the conventional cell.", "The values leave out spin–orbit coupling.", "The remaining notes are on the crystal's structure and ground state.", "The gap in r²SCAN+rVV10 is typically 20 to 30% too narrow, by our tests."], "caution": "Some of these results are doubtful; see the notes after them.", "structure": {"cell": {"a": 4.698, "b": 6.06, "c": 13.56, "alpha": 80.92, "beta": 88.99, "gamma": 89.78}, "sites": [["Sn", "2i", 0.1853, 0.4382, 0.3664], ["Sn", "2i", 0.2114, 0.7573, 0.0688], ["H", "2i", 0.0296, 0.9669, 0.7137], ["H", "2i", 0.3541, -0.0123, 0.6431], ["H", "2i", 0.3454, 0.8453, 0.7696], ["C", "2i", 0.2602, 0.9843, 0.7174], ["P", "2i", 0.3293, 0.2406, 0.7602], ["O", "2i", 0.2052, 0.2334, 0.866], ["O", "2i", 0.2201, 0.436, 0.685], ["O", "2i", 0.3428, 0.7265, 0.2318], ["Cl", "2i", 0.2094, 0.333, 0.1029], ["Cl", "2i", 0.2203, 0.749, 0.4703]], "relaxed_in": "r²SCAN+rVV10", "starting_structure": "a measured one from the Crystallography Open Database"}, "values": {"conductivity_W_per_m_K": null}, "ground_state": {"method": "r²SCAN+rVV10", "program": "dft", "energy_above_hull_meV_per_atom": 0, "magnetic_order": "none"}, "notes_on_the_results": {"notes": ["The conductivity isn't settled, since the calculation gives its phonons a mean width of 20.9% of their frequencies, counting none as over 100%, which is too wide for the method, whose limit is 8%. That width may be the method's error, since the crystal has stiff bonds, with phonons up to 3137 cm⁻¹, and where such bonds swing, as in a molecular ion, this method can overstate four-phonon scattering. Without four-phonon scattering, whose calculated rates are unsure once they are so high, the mean width would be 4.3%. The fitted force constants give no imaginary phonon.", "Much of the heat would pass by tunnelling between modes, which this method overestimates in a crystal of weakly bound layers, chains or molecules. The solution itself came to 1.24 W/(m K), as a mean over directions. That and the figures below may be far off, and count as no values. In our tests, crystals that were too anharmonic mostly came out at 0.4 to 0.9 times their measured conductivities, but CuI at 4 times. The force constants were fitted to the forces in 142 randomly displaced supercells, with Born charges found by perturbation theory with r²SCAN.", "By direction, the solution came to 1.55 W/(m K) along a, 0.78 along b and 1.31 along c, and its principal values are 0.73, 1.42 and 1.58. The lowest lies 17° from b. The lowest isn't settled, since much of it is tunnelling between modes, which this method overestimates across weakly bound layers or chains. The middle principal value, 1.42, may be too high, since 72% of it is tunnelling between modes, which this method overestimates across weakly bound chains or molecules.", "The heat capacity is 1.68 MJ/(m³ K). In displacements as large as classical thermal motion's, the cubic forces are 16% of the harmonic ones. The strongest bonds set that figure, which says little of a loosely held atom. Over all the modes, most of which carry little heat, the phonons' widths are on average 20.9% of their frequencies, and would be 4.3% without four-phonon scattering. Four-phonon collisions make 26% of the scattering of those that carry the heat.", "Half of the heat is carried by phonons below 27 cm⁻¹, and nine tenths below 70, in a spectrum that reaches 3137 and whose widest gap runs from 1439 to 3031. Half is carried by free paths of over 11 nm, in modes that hold 0.58% of the heat capacity. Half is carried by phonons that are faster than 1.7 km/s, and half by those that live longer than 6.7 ps. These medians follow whichever modes still carry the heat, so more scattering can raise them.", "By frequency, in steps of 20 cm⁻¹ from zero, the shares of the heat are 29, 46, 13, 4, 2, 1 and 1%, with 5% above 140. By branch, counted from the lowest at each wavevector, the first 6 carry 25, 22, 23, 8, 5 and 3%, and the other 66 together 13%.", "These are the 8 modes with the largest shares of the heat on this mesh of 231 wavevectors, each with its number of equivalent wavevectors, its frequency, speed and lifetime, and their joint share: branch 3 at q = (1/11, 0, 0), ×2, 23 cm⁻¹, 3.5 km/s, 15 ps, 5.6%; branch 2 at q = (0, 1/7, 0), ×2, 14 cm⁻¹, 2.1 km/s, 21 ps, 3.9%; branch 3 at q = (0, 1/7, 0), ×2, 19 cm⁻¹, 2.5 km/s, 14 ps, 3.3%; branch 3 at q = (0, 0, 1/3), ×2, 25 cm⁻¹, 2.5 km/s, 11 ps, 3.2%; branch 3 at q = (1/11, −1/7, 0), ×2, 28 cm⁻¹, 2.9 km/s, 9.7 ps, 2.7%; branch 3 at q = (1/11, 1/7, 0), ×2, 30 cm⁻¹, 2.8 km/s, 10 ps, 2.6%; branch 1 at q = (0, 1/7, 0), ×2, 13 cm⁻¹, 1.8 km/s, 17 ps, 2.3%; branch 1 at q = (1/11, 0, 0), ×2, 11 cm⁻¹, 1.7 km/s, 24 ps, 2.2%. The modes nearest Γ also stand for the longer waves that the mesh misses, so their shares, and those of the lowest frequencies, depend on the mesh. The four-phonon rates are sampled at random, so the lifetime and share of a mode that is scattered mostly that way can be far off.", "It would be 17% higher without four-phonon scattering, the same with one isotope of each element, and the same by relaxation times, which treat every collision as resisting the flow. Tunnelling between modes gives 64% of it, or 0.80 W/(m K), which is left out of the shares of the heat above. Our own correction for the longest sound waves, which phono3py's mesh samples poorly, gives 7% of the conductivity. In grains of 100 nm, whose walls scatter every phonon, it is 1.17 W/(m K), or 94% as much. That includes 0.80 W/(m K) of tunnelling, which was calculated again with the walls' scattering added to the modes' widths. Of the heat in those grains, tunnelling aside, half is carried below 30 cm⁻¹ and nine tenths below 80, and the lowest three branches carry 66%. Tunnelling isn't calculated again for the mean values without four-phonon scattering and with one isotope of each element, but is held at 0.80 W/(m K).", "By the fitted force constants, the lowest optical mode at Γ is 38 cm⁻¹, moving the atoms mostly along a, with 74% of its kinetic energy on Sn (43% on Sn1 and 31% on Sn2) and 14% on O; and the lowest mode of the waves that double the cell, at q = (0, 0, 1/2), is 17 cm⁻¹, moving the atoms mostly along b, with 60% of its kinetic energy on Sn (46% on Sn2 and 14% on Sn1), 15% on Cl (13% on Cl1) and 13% on O. Under 40 cm⁻¹ the fit can be off by tens of cm⁻¹, and can hide a weak instability. A mode can be low because its atoms are heavy, so these shares needn't show which atom is held most loosely.", "At 300 K its phonons are strongly damped. Heat then also shifts their frequencies, which is left out, and can change the value by a third or more. The widths and the four-phonon share may be too high, and the conductivity too low, since the crystal has stiff bonds, with phonons up to 3137 cm⁻¹, and where such bonds swing, as in a molecular ion, this method can overstate four-phonon scattering. Hydrogen's zero-point motion is large, and its effect on the force constants is left out. In our test, r²SCAN gave LiH 1.5 times its measured conductivity, and NaH 3 times a pressed pellet's.", "A separate calculation of its harmonic spectrum, by frozen waves, found no imaginary mode at its own wavevectors."]}, "run_times": {"this_property": ["Drawing of randomly displaced supercells: 4 s on 4 vCPUs (AMD EPYC).", "r²SCAN+rVV10 single point, 146 runs: from 6 s (72 atoms, 2 k-points) to 27 s (120 atoms, 3 k-points) on 16 vCPUs, summing to 28 min.", "r²SCAN DFPT permittivity and Born charges with their ground state (24 atoms, 32 k-points, further k-points of its own for the field's response): 33 s on 16 vCPUs (Intel Xeon).", "phono3py and FourPhonon, phonon Boltzmann transport with three-phonon scattering and randomly sampled four-phonon processes, after a fit of force constants to given forces (24 atoms, 231 three-phonon q-points): 21 min on 16 vCPUs (Intel Xeon).", "Together these used 13 vCPU-hours."]}}